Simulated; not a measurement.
{"material": "amorphous SiO₂/largely crystalline HfO₂ with an oxide layer of 75% Ta and 25% B", "family": "dipole layers between amorphous silica and largely crystalline hafnia", "design": {"dopant": "Ta", "codopant": "B", "share": 25}, "added_cations_1e14_per_cm2": {"B": 1.81, "Ta": 5.44}, "method": "Learned potentials made this structure. NEP89 quenched the two films, and PET-MAD relaxed them, and then, with every mass set to 25 u, melted the middle of the stack at 5000 K, held it at 3200 K for 4.5 ps, cooled it to 1400 K in 9 ps and then to 100 K, and relaxed it. r²SCAN at 500 eV (PAW, Γ point, dipole correction) then relaxed it for up to 12 steps, towards 0.12 eV/Å. Atoms tagged 0 stayed where the potentials put them, and those tagged 2 moved as one body. The undoped stacks' and crystalline oxides' values were calculated beforehand in the DFT code, with the same PAW files. A threshold shift is the vacuum step of a blank, which is the same stack with a layer of HfO₂, less this stack's.", "check_against_measurements": "This method missed its check: for six elements, differences between mean shifts were 0.32 V off, where 0.25 was allowed and predicting no change gives 0.44. That supports a large change's direction, and not its size. The other quantities are unchecked.", "limits": "There is no silicon channel, gate metal or fixed charge, and the layer was put at the interface by hand. The potentials have no explicit long-range electrostatics. PET-MAD's energies favour large dipoles more than r²SCAN's do, so it probably exaggerates differences between layers. The slab's free faces can set its gap. The melt's height is fixed by an assumed volume for each oxide, which the added thickness mostly repeats.", "note": "This is one small glass. Its step scatters from glass to glass by 0.6 to 1.2 V, depending on the layer, so only the mean of many is a prediction. A state's shares are as the DFT code divides it among the atoms, and another division would give other shares.", "zero_of_the_shifts": "The blank only adds HfO₂ to HfO₂, which should shift nothing, yet its vacuum step lies 0.26 ± 0.05 V from that of the stack with no layer, for an unknown cause. So the zero of these shifts is unsure by about that much, and those from the blank were mostly more negative than the measured ones. This layer's mean shift is negative from the blank and positive from the stack with no layer, so the calculation doesn't show which way it moves a threshold.", "threshold_shift_of_all_cells_V": {"mean": -0.189, "standard_error": 0.071, "cells": 127, "mean_from_the_stack_with_no_layer": 0.075}, "r2SCAN": {"vacuum_step_hafnia_less_silica_eV": -0.799, "slab_gap_eV": 3.786, "highest_filled_state_shares": {"Si": 0.0, "O": 0.95, "Hf": 0.05, "Ta": 0.0, "B": 0.0}, "lowest_empty_state_shares": {"Si": 0.0, "O": 0.34, "Hf": 0.09, "Ta": 0.57, "B": 0.0}, "threshold_shift_V": -0.163, "largest_force_left_eV_per_angstrom": 0.11, "dopants": {"B": {"effective_coordination_number": 2.95, "oxygen_bond_angstrom": 1.376, "share_of_its_oxygens_on_Si": 0.17, "share_of_its_oxygens_on_Hf": 0.5}, "Ta": {"effective_coordination_number": 5.01, "oxygen_bond_angstrom": 1.939, "share_of_its_oxygens_on_Si": 0.11, "share_of_its_oxygens_on_Hf": 0.71}}, "Si_O_Si_bridges": 45, "oxygens_on_one_Si": 6, "O_O_bonds": 0}, "structure_from_the_learned_potentials": {"cell_angstrom": [10.5, 10.5, 29.0], "elements": "Si O Si O O Si Si O Si O O O O Si O Si O O O O Si O Si O O Si Si Si O O O O Si O O Si O O O Si O O O Si O Si O O O O O O O Si Si O O O O O O O Si Si Si O Si O O Si O O Hf Hf Hf Hf Hf O O O Hf Hf O Hf Hf O O O O O O Hf O O O O O O Hf Hf O Hf O O O O O O Hf O O O Hf O Hf O Hf Hf O O O O O Hf O Hf O O O O O Hf Hf O Hf Hf O O O O O O O O O O O O O Ta O O O O B O O O Ta O O O Ta Ta Ta O Ta O B O", "tags": "11110010100100000000010111100001010100101010001010110011000111111111001122212222211122112112121211111212111212122212112122121212122112212111212211111111111111111111111111", "positions_angstrom": [[7.863, 5.142, 8.714], [3.716, 3.719, 13.82], [0.836, 1.835, 10.958], [1.4, 9.927, 12.973], [0.617, 8.298, 5.615], [5.634, 7.336, 8.296], [4.277, 3.741, 12.316], [6.863, 6.361, 8.745], [1.285, 8.763, 11.85], [8.092, 10.269, 7.691], [0.619, 5.64, 5.751], [4.877, 7.987, 9.6], [3.835, 1.949, 5.125], [0.667, 4.243, 6.581], [4.625, 6.351, 7.47], [8.202, 0.136, 6.097], [4.425, 3.103, 7.366], [7.179, 9.641, 5.285], [0.771, 4.534, 8.179], [8.822, 2.155, 8.325], [4.677, 1.736, 8.204], [4.689, 2.195, 11.992], [8.435, 2.931, 6.958], [2.766, 9.61, 9.219], [5.686, 4.491, 12.097], [1.538, 4.725, 11.312], [3.81, 1.247, 11.054], [1.352, 7.004, 6.211], [7.817, 1.752, 5.974], [5.42, 7.312, 5.123], [9.778, 3.491, 6.258], [0.53, 9.206, 10.462], [3.579, 0.453, 5.768], [7.944, 3.037, 12.133], [2.006, 3.444, 6.148], [3.782, 8.951, 10.302], [9.753, 10.49, 5.616], [1.272, 7.04, 7.844], [1.015, 5.047, 12.808], [5.799, 8.831, 5.69], [2.787, 8.254, 11.392], [2.869, 7.014, 5.662], [2.276, 1.417, 11.6], [7.788, 0.97, 8.74], [6.238, 1.427, 8.528], [0.658, 9.84, 6.113], [7.578, 4.293, 10.045], [2.009, 0.063, 5.558], [9.318, 5.924, 8.734], [0.725, 9.852, 7.722], [7.982, 0.842, 10.385], [7.87, 0.704, 13.159], [3.978, 0.544, 7.346], [3.627, 3.347, 5.97], [1.132, 6.469, 13.6], [0.826, 1.089, 9.528], [5.976, 8.555, 7.282], [4.214, 4.76, 5.372], [7.401, 4.099, 7.482], [0.748, 3.423, 10.782], [7.674, 8.408, 13.833], [3.852, 1.87, 9.571], [7.251, 4.426, 11.622], [0.46, 5.961, 8.814], [8.425, 1.511, 11.832], [3.139, 4.408, 11.35], [1.204, 10.041, 9.221], [7.672, 5.911, 12.138], [4.566, 9.791, 5.207], [4.319, 6.324, 5.867], [10.071, 1.411, 11.91], [1.119, 5.945, 10.293], [7.016, 4.2, 22.345], [9.604, 2.447, 23.444], [4.353, 9.45, 23.436], [2.444, 0.72, 18.231], [9.606, 9.447, 23.441], [8.457, 0.701, 23.869], [5.607, 5.948, 21.86], [2.886, 5.949, 22.056], [1.77, 4.2, 22.347], [6.13, 5.695, 16.436], [1.527, 0.712, 20.123], [10.476, 2.398, 19.822], [9.603, 5.946, 23.443], [5.648, 4.203, 23.82], [9.551, 7.628, 19.94], [6.765, 4.377, 20.169], [0.397, 7.702, 23.81], [6.786, 7.689, 20.228], [3.594, 2.406, 17.541], [1.77, 7.7, 22.34], [0.226, 6.473, 14.925], [8.456, 4.2, 23.871], [9.765, 10.018, 14.976], [0.396, 4.196, 23.817], [2.291, 0.005, 16.096], [9.543, 0.6, 19.866], [2.848, 7.612, 18.388], [0.987, 0.348, 14.636], [2.199, 4.046, 16.175], [7.019, 7.695, 22.341], [8.602, 2.496, 18.602], [2.883, 2.452, 22.06], [7.909, 7.136, 16.577], [4.104, 4.42, 19.881], [6.68, 5.994, 18.43], [0.358, 2.442, 21.861], [2.686, 4.144, 18.409], [8.137, 5.946, 22.05], [7.715, 4.324, 16.899], [5.604, 2.458, 21.86], [7.02, 0.7, 22.342], [2.883, 9.451, 22.048], [0.179, 9.364, 19.735], [5.646, 0.702, 23.808], [8.028, 0.462, 18.405], [5.539, 9.462, 19.784], [8.457, 7.693, 23.869], [1.638, 5.973, 18.204], [8.132, 2.452, 22.055], [3.206, 7.704, 23.867], [9.273, 9.369, 18.152], [4.354, 2.452, 23.446], [1.583, 7.641, 20.197], [1.767, 0.7, 22.342], [6.821, 0.508, 20.098], [3.206, 0.698, 23.867], [4.29, 7.591, 19.805], [0.355, 9.451, 21.856], [5.647, 7.7, 23.812], [9.197, 5.621, 15.928], [8.054, 7.74, 18.493], [3.206, 4.203, 23.877], [4.355, 5.95, 23.446], [0.27, 5.967, 19.766], [5.606, 9.446, 21.853], [6.724, 9.3, 18.167], [9.521, 4.273, 20.095], [4.242, 5.857, 17.877], [0.362, 5.945, 21.863], [4.048, 10.454, 18.995], [0.397, 0.695, 23.815], [8.129, 9.447, 22.059], [4.436, 10.248, 11.059], [9.364, 5.795, 18.158], [0.511, 7.565, 12.57], [3.73, 8.856, 13.977], [6.057, 9.72, 15.334], [7.879, 10.21, 14.771], [7.875, 0.726, 16.354], [5.462, 6.885, 15.058], [3.896, 8.543, 16.916], [7.55, 5.517, 14.688], [3.816, 7.552, 13.424], [1.579, 9.29, 18.266], [2.756, 6.73, 13.728], [1.21, 2.477, 18.255], [8.083, 4.313, 18.773], [1.515, 4.198, 20.141], [4.29, 1.185, 15.116], [5.248, 3.936, 16.006], [5.261, 5.85, 19.78], [6.692, 6.875, 13.547], [3.799, 2.941, 15.573], [1.266, 2.311, 14.905], [4.221, 9.735, 15.515], [4.952, 7.256, 12.696], [1.011, 3.448, 15.676], [10.301, 3.927, 15.929]]}, "structure_after_r2SCAN": {"cell_angstrom": [10.5, 10.5, 29.0], "elements": "Si O Si O O Si Si O Si O O O O Si O Si O O O O Si O Si O O Si Si Si O O O O Si O O Si O O O Si O O O Si O Si O O O O O O O Si Si O O O O O O O Si Si Si O Si O O Si O O Hf Hf Hf Hf Hf O O O Hf Hf O Hf Hf O O O O O O Hf O O O O O O Hf Hf O Hf O O O O O O Hf O O O Hf O Hf O Hf Hf O O O O O Hf O Hf O O O O O Hf Hf O Hf Hf O O O O O O O O O O O O O Ta O O O O B O O O Ta O O O Ta Ta Ta O Ta O B O", "tags": "11110010100100000000010111100001010100101010001010110011000111111111001122212222211122112112121211111212111212122212112122121212122112212111212211111111111111111111111111", "positions_angstrom": [[7.87, 5.142, 8.716], [3.888, 3.574, 13.78], [0.964, 1.784, 10.965], [1.609, 9.822, 12.86], [0.617, 8.298, 5.615], [5.634, 7.336, 8.296], [4.432, 3.693, 12.281], [6.863, 6.361, 8.745], [1.422, 8.616, 11.807], [8.092, 10.269, 7.691], [0.619, 5.64, 5.751], [4.969, 7.98, 9.62], [3.835, 1.949, 5.125], [0.667, 4.243, 6.581], [4.625, 6.351, 7.47], [8.202, 0.136, 6.097], [4.425, 3.103, 7.366], [7.179, 9.641, 5.285], [0.771, 4.534, 8.179], [8.822, 2.155, 8.325], [4.677, 1.736, 8.204], [4.874, 2.171, 11.879], [8.435, 2.931, 6.958], [2.826, 9.512, 9.174], [5.848, 4.458, 12.137], [1.692, 4.648, 11.241], [3.891, 1.232, 11.046], [1.352, 7.004, 6.211], [7.817, 1.752, 5.974], [5.42, 7.312, 5.123], [9.778, 3.491, 6.258], [0.625, 9.044, 10.434], [3.579, 0.453, 5.768], [8.053, 2.937, 12.1], [2.006, 3.444, 6.148], [3.848, 8.916, 10.283], [9.753, 10.49, 5.616], [1.272, 7.04, 7.844], [1.173, 4.906, 12.75], [5.799, 8.831, 5.69], [2.919, 8.116, 11.342], [2.869, 7.014, 5.662], [2.395, 1.436, 11.669], [7.788, 0.97, 8.74], [6.238, 1.427, 8.528], [0.658, 9.84, 6.113], [7.583, 4.228, 10.004], [2.009, 0.063, 5.558], [9.333, 5.918, 8.782], [0.725, 9.852, 7.722], [8.038, 0.78, 10.366], [8.043, 0.558, 13.119], [3.978, 0.544, 7.346], [3.627, 3.347, 5.97], [1.386, 6.297, 13.565], [0.953, 0.983, 9.573], [5.976, 8.555, 7.282], [4.214, 4.76, 5.372], [7.401, 4.099, 7.482], [0.898, 3.359, 10.692], [8.029, 8.209, 13.818], [3.836, 1.838, 9.557], [7.386, 4.331, 11.597], [0.482, 5.954, 8.831], [8.541, 1.418, 11.806], [3.303, 4.363, 11.298], [1.266, 9.941, 9.212], [7.92, 5.784, 12.075], [4.566, 9.791, 5.207], [4.319, 6.324, 5.867], [10.179, 1.365, 11.87], [1.226, 5.893, 10.271], [7.448, 3.811, 22.265], [10.036, 2.057, 23.363], [4.785, 9.06, 23.356], [2.851, 0.361, 18.177], [10.038, 9.057, 23.361], [8.889, 0.311, 23.789], [6.039, 5.558, 21.78], [3.318, 5.56, 21.976], [2.202, 3.81, 22.267], [6.468, 5.331, 16.347], [1.941, 0.341, 20.052], [10.879, 2.036, 19.753], [10.035, 5.556, 23.363], [6.08, 3.813, 23.74], [9.971, 7.253, 19.859], [7.197, 4.018, 20.079], [0.829, 7.312, 23.729], [7.201, 7.295, 20.144], [3.978, 2.068, 17.417], [2.202, 7.311, 22.26], [0.568, 6.267, 14.939], [8.888, 3.81, 23.791], [10.073, 9.915, 14.882], [0.828, 3.806, 23.737], [2.611, -0.286, 16.068], [9.952, 0.237, 19.801], [3.247, 7.253, 18.318], [1.338, 0.132, 14.599], [2.562, 3.785, 16.169], [7.451, 7.305, 22.261], [9.008, 2.131, 18.51], [3.315, 2.062, 21.979], [8.278, 6.812, 16.512], [4.532, 4.053, 19.796], [7.075, 5.615, 18.333], [0.79, 2.052, 21.781], [3.093, 3.786, 18.345], [8.57, 5.556, 21.969], [8.094, 3.989, 16.781], [6.036, 2.068, 21.78], [7.452, 0.31, 22.261], [3.315, 9.061, 21.968], [0.583, 9.002, 19.664], [6.078, 0.312, 23.728], [8.422, 0.098, 18.356], [5.945, 9.09, 19.709], [8.889, 7.303, 23.789], [2.048, 5.609, 18.146], [8.564, 2.062, 21.975], [3.638, 7.314, 23.786], [9.674, 9.01, 18.081], [4.786, 2.062, 23.366], [2.007, 7.266, 20.119], [2.199, 0.31, 22.262], [7.235, 0.125, 20.032], [3.638, 0.309, 23.787], [4.712, 7.227, 19.712], [0.787, 9.061, 21.776], [6.079, 7.311, 23.732], [9.524, 5.321, 15.826], [8.459, 7.377, 18.424], [3.638, 3.814, 23.796], [4.787, 5.561, 23.365], [0.678, 5.597, 19.688], [6.038, 9.056, 21.773], [7.121, 8.928, 18.099], [9.932, 3.909, 19.994], [4.649, 5.501, 17.786], [0.794, 5.556, 21.782], [4.48, 10.127, 18.92], [0.829, 0.305, 23.735], [8.561, 9.058, 21.979], [4.467, 10.217, 11.041], [9.759, 5.435, 18.066], [0.713, 7.434, 12.612], [3.917, 8.626, 13.939], [6.34, 9.489, 15.224], [8.165, 10.015, 14.697], [8.152, 0.434, 16.328], [5.799, 6.627, 15.049], [4.244, 8.244, 16.849], [7.867, 5.269, 14.586], [4.064, 7.358, 13.345], [1.986, 8.932, 18.212], [3.02, 6.499, 13.595], [1.599, 2.104, 18.177], [8.493, 3.951, 18.659], [1.934, 3.814, 20.066], [4.529, 0.9, 14.919], [5.608, 3.596, 15.83], [5.692, 5.48, 19.708], [6.983, 6.704, 13.53], [4.102, 2.645, 15.46], [1.694, 2.072, 14.868], [4.514, 9.462, 15.459], [5.241, 7.127, 12.681], [1.395, 3.202, 15.637], [10.668, 3.653, 15.832]]}, "run_times": ["melt and quench of 2 cells with the learned potential PET-MAD, 64 runs (170 atoms): 2,229 to 7,857 s each on 4 vCPUs (AMD EPYC, Intel Xeon).", "r²SCAN relaxation, 128 runs (170 atoms): 117 to 1,176 s each on 16 vCPUs (AMD EPYC, Intel Xeon).", "HSE06 single point, 4 runs (170 atoms): 427 to 1,407 s each on 16 vCPUs (AMD EPYC, Intel Xeon)."]}